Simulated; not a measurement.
{"formula": "Mg5Sn6", "space_group": "Immm", "property": "electric field gradients and quadrupole couplings", "method": {"name": "r²SCAN", "program": "dft", "known_error": "In our tests on 74 crystals, 83 quadrupole couplings of various elements lay typically 10% from the measured ones, and within 25% four times in five, though small ones can be far off."}, "notes": ["The gradients are for atoms at rest. Vzz is the tensor's principal value of largest size. A coupling is the size of eQVzz/h, for the isotope's tabulated quadrupole moment Q (Stone, IAEA, INDC(NDS)-0833, 2021). A site's number counts its element's sites in the structure's order.", "Spin–orbit coupling is left out, which can move the gradients at and beside Sn. In our tests it moved some heavy elements' by next to nothing, and Bi's in Bi₂Se₃ by over half.", "The remaining notes are on the crystal's structure and ground state.", "r²SCAN puts grey tin, the reference for Sn, about 0.1 eV per atom too far below white tin, the metal (against the real difference in Mehl et al., arXiv:2010.07168). So a metal's formation energy can be about 0.1 eV too high for each Sn atom, as our fit to measured intermetallics also finds, with a wide scatter. That changes its energy above the hull only where elemental Sn is a competing phase."], "caution": "Some of these results are doubtful; see the notes after them.", "values": {"sites": {"Mg1": {"Vzz_1e21_V_per_m2": 0.53, "asymmetry": 0.26, "Vzz_axis": "along a", "isotope": "25Mg", "quadrupole_coupling_size_MHz": 2.55, "highest_NQR_line_MHz": 0.754}, "Mg2": {"Vzz_1e21_V_per_m2": -0.16, "asymmetry": 0.58, "Vzz_axis": "along a", "isotope": "25Mg", "quadrupole_coupling_size_MHz": 0.756, "highest_NQR_line_MHz": 0.214}, "Mg3": {"Vzz_1e21_V_per_m2": 0.35, "asymmetry": 0.69, "Vzz_axis": "along c", "isotope": "25Mg", "quadrupole_coupling_size_MHz": 1.67, "highest_NQR_line_MHz": 0.465}, "Sn1": {"Vzz_1e21_V_per_m2": 6.09, "asymmetry": 0.95}, "Sn2": {"Vzz_1e21_V_per_m2": 4.87, "asymmetry": 0.64}}}, "structure": {"cell": {"a": 5.051, "b": 6.928, "c": 15.48}, "sites": [["Mg", "2a", 0, 0, 0], ["Mg", "4i", 0, 0, 0.3179], ["Mg", "4j", 0.5, 0, 0.1664], ["Sn", "4h", 0, 0.2254, 0.5], ["Sn", "8l", 0, 0.261, 0.1551]], "relaxed_in": "r²SCAN", "starting_structure": "a calculated one from the Alexandria database"}, "ground_state": {"method": "r²SCAN", "program": "dft", "energy_above_hull_meV_per_atom": 152, "magnetic_order": "none"}, "notes_on_the_results": {"notes": ["At Mg2, a coarser mesh of k-points changes the gradient by 8%.", "At Sn1 and Sn2, a coarser mesh of k-points may change the gradient by up to a quarter, or by 0.04 × 10²¹ V/m² where it is small.", "Where the asymmetry is near 1, Vzz's sign and axis say little.", "The remaining notes are on the crystal's structure and ground state.", "The crystal's relaxation began in space group C2/m with 11 atoms in the primitive cell, and ended within 0.03 Å of the higher symmetry of space group Immm.", "Started from a learned potential's guess instead, DFT relaxes the crystal into another form, with space group Immm and 24.65 Å³ per atom, which is 31 meV per atom lower, and which the energy above the hull doesn't count."]}, "run_times": {"this_property": ["r²SCAN single point with electric field gradients (11 atoms, 960 k-points): 14 s on 16 vCPUs (AMD EPYC).", "r²SCAN single point with electric field gradients (11 atoms, 320 k-points): 25 s on 4 vCPUs (AMD EPYC).", "Together these used 5.4 vCPU-minutes."]}}